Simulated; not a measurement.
{"material": "amorphous Si₇₈B₂₂ oxide", "nominal_atomic_percent": {"B": 7.61, "O": 65.4, "Si": 26.99}, "how_its_cells_were_made": "The learned potential PET-MAD-S 1.6 cooled 6 melts of about 103 atoms (starting temperature 4300 to 4500 K) at 120 K/ps, with its pressure corrected to DFT's, to 45% of their starting temperature, and then to 300 K in a few ps. VASP, in r²SCAN+rVV10 without spin, then relaxed each glass's atoms and volume at 0 K. Springs kept the hot anions from pairing. So fast a quench leaves more disorder than a real glass has, and the composition may really crystallise or unmix.", "cell": "Number 6 of 6. One cell's values scatter about the glass's.", "atoms_in_the_cell": {"B": 8, "O": 68, "Si": 28}, "structure": {"method": "A learned potential's quench, last relaxed in r²SCAN+rVV10 by our DFT code.", "cubic_cell_side_angstrom": 11.236, "positions_angstrom": {"B": [[10.97, 0.98, 3.49], [6.2, 8.65, 9.28], [0.6, 4.79, 2.57], [10.97, 9.94, 7.29], [4.1, 2.11, 4.18], [3.95, 9.59, 9.74], [9.63, 10.09, 11.15], [5.9, 0.52, 3.74]], "O": [[0.23, 9.74, 8.55], [0.94, 3.78, 1.72], [8.99, 11.05, 10.43], [6.88, 9.7, 9.73], [6.9, 7.63, 8.71], [0.48, 11.11, 3.18], [3.93, 3.99, 10.4], [9.92, 10.78, 7.13], [9.27, 2.8, 9.02], [8.05, 0.59, 5.55], [1.54, 5.81, 2.6], [3.32, 5.67, 5.63], [10.77, 10.46, 0.61], [9.41, 7.39, 2.22], [9.2, 8.22, 4.73], [2.06, 0.35, 7.69], [0.17, 2.27, 7.68], [10.7, 1.84, 2.48], [8.41, 3.56, 0.2], [1.78, 1.33, 1.23], [5.61, 5.74, 9.77], [7.06, 7.14, 5.7], [5.41, 1.67, 4.24], [4.82, 8.58, 9.41], [3.81, 5.97, 0.72], [10.4, 4.72, 7.31], [1.11, 0.65, 9.81], [4.39, 0.93, 1.25], [3.24, 7.75, 2.4], [0.12, 6.69, 8.68], [7.25, 8.77, 2.99], [3.77, 3.26, 4.82], [7.03, 0.37, 2.93], [2.62, 9.46, 9.42], [8.52, 5.13, 5.04], [0.39, 6.74, 6.0], [2.88, 5.33, 8.2], [4.07, 5.29, 3.17], [2.85, 10.3, 2.39], [6.53, 0.81, 10.71], [2.28, 2.9, 8.91], [8.26, 6.24, 0.22], [4.3, 10.74, 10.35], [0.33, 9.33, 6.24], [5.88, 10.02, 1.12], [3.13, 1.47, 3.48], [9.12, 8.8, 11.22], [10.64, 4.75, 3.32], [9.55, 9.9, 2.77], [9.32, 7.23, 7.13], [6.11, 4.68, 0.79], [2.52, 7.76, 6.95], [0.77, 8.77, 2.22], [5.27, 10.5, 3.79], [1.55, 5.15, 10.35], [9.13, 2.67, 6.47], [7.78, 9.43, 6.64], [5.85, 4.86, 5.06], [10.92, 6.9, 0.08], [10.84, 2.43, 11.17], [10.27, 4.78, 10.12], [7.64, 0.38, 8.19], [8.12, 4.88, 2.46], [2.0, 8.56, 4.5], [7.04, 5.24, 7.43], [10.49, 1.14, 4.74], [8.68, 2.83, 3.93], [4.89, 6.7, 7.39]], "Si": [[1.56, 10.57, 8.94], [3.37, 6.38, 7.07], [6.4, 10.08, 2.65], [6.11, 6.26, 8.34], [9.43, 7.32, 0.59], [3.0, 0.66, 2.08], [4.88, 5.12, 11.08], [9.69, 3.34, 10.49], [8.35, 8.02, 6.09], [7.72, 4.85, 0.91], [2.66, 4.35, 9.46], [10.66, 6.32, 7.25], [4.28, 4.78, 4.68], [0.47, 2.29, 1.29], [9.05, 1.81, 5.12], [9.06, 4.39, 3.67], [5.31, 0.05, 0.25], [3.11, 6.15, 2.19], [11.04, 10.05, 2.15], [8.33, 10.93, 6.89], [2.24, 8.89, 2.93], [1.4, 1.64, 8.51], [8.84, 8.53, 3.2], [7.12, 5.52, 5.8], [7.53, 11.16, 9.74], [0.15, 5.92, 10.11], [10.07, 3.17, 7.65], [1.32, 8.1, 5.89]]}}, "density": {"method": "The volume that VASP's r²SCAN+rVV10 gave after the learned potential's quench.", "known_error": "It was 4% from the measured density (root mean square) in 45 oxide glasses and dense films.", "g_per_cm3": 2.3}, "thermal_conductivity": {"method": "Calculated by the harmonic theory of Allen and Feldman, in r²SCAN+rVV10 without spin, by our plane-wave PAW DFT code. That relaxed the cell's atoms again at its volume, to 0.003 eV/Å, and found its force constants by perturbation theory, at 500 eV and Γ. They were interpolated to 4×4×4 wavevectors, with the long-ranged forces of the Born charges. A mode's diffusivity sums its couplings to the others by the heat flux, and we gave that sum's delta function a Gaussian's standard deviation of 1.6 meV, which is four spacings of the lower half of the modes. The modes have Bose–Einstein statistics, and the structure is frozen at every temperature. Anharmonicity, the long free paths of sound waves, any electrons' heat and a film's interfaces are left out.", "known_error": "It usually reads low, and it failed its check on films. For about 55 bulk oxide glasses at room temperature, it gave a median 0.8 of the measured value, and 0.65 to 1.1 for eight in ten. About a quarter of those were measured as diffusivities, which we multiplied by our own heat capacities. For 19 oxide and nitride films the median was 0.8 too, but that range was 0.5 to 1.6, and it predicted the changes between one laboratory's films no better than assuming none. In–Zn and In–Ga–Zn oxides read 0.45 to 0.75, and no oxide of Hf or Zr could be checked. Other temperatures are nearly unchecked, and the cold values can be much lower still, as Si₃N₄'s was at 100 K.", "at_300_k_w_per_m_k": 0.863, "along_x_y_and_z_at_300_k_w_per_m_k": [0.824, 0.86, 0.905], "by_temperature_w_per_m_k": {"100 K": 0.411, "150 K": 0.579, "200 K": 0.702, "250 K": 0.793, "300 K": 0.863, "400 K": 0.961, "500 K": 1.02, "600 K": 1.07}}, "dielectric_response": {"method": "Perturbation theory in r²SCAN+rVV10 by our DFT code, on a shifted 2×2×2 mesh, with the ions' part from the harmonic modes at Γ. One soft mode can dominate that part in a cell.", "known_error": "These weren't themselves checked against measurements. In 356 oxide cells both constants were a median 2% above those of a method in VASP, whose static constant erred by about 25% against measured oxides. That one was 1.6 to 1.8 times too high for five of nine films with much La or Zr, and only 0.4 to 0.6 of the four highest measured constants, those of Nb₂O₅, SrTa₂O₆, LaLuO₃ and a bismuth borate.", "electronic_dielectric_constant": 2.23, "static_dielectric_constant": 3.94, "mean_born_charges_e": {"B": 2.19, "O": -1.59, "Si": 3.24}}, "run_times": ["r²SCAN+rVV10 relaxation, perturbation theory with a field and Allen–Feldman sums in our DFT code (104 atoms): 418 s on 16 vCPUs (AMD EPYC)."]}